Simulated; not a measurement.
{"material": "amorphous Hf₇₀Al₃₀ oxynitride with 50% N", "nominal_atomic_percent": {"Al": 12.1, "Hf": 28.23, "N": 29.84, "O": 29.84}, "how_its_cells_were_made": "The learned potential PET-MAD-S 1.6 cooled 6 melts of about 101 atoms (starting temperature 4300 to 4400 K) at 94 to 98 K/ps, with its pressure corrected to DFT's, to 45% of their starting temperature, and then to 300 K in a few ps. VASP, in r²SCAN+rVV10 without spin, then relaxed each glass's atoms and volume at 0 K. Springs kept the hot anions from pairing. So fast a quench leaves more disorder than a real glass has, and the composition may really crystallise or unmix.", "cell": "Number 6 of 6. One cell's values scatter about the glass's.", "atoms_in_the_cell": {"Al": 12, "Hf": 28, "N": 30, "O": 29}, "structure": {"method": "A learned potential's quench, last relaxed in r²SCAN+rVV10 by our DFT code.", "cubic_cell_side_angstrom": 10.688, "positions_angstrom": {"Al": [[2.31, 0.55, 6.74], [3.39, 3.15, 6.06], [9.3, 8.05, 10.4], [0.1, 0.24, 9.46], [7.85, 8.05, 7.47], [3.72, 3.27, 1.43], [4.09, 0.16, 4.61], [0.25, 3.7, 6.44], [2.28, 1.3, 0.55], [10.43, 7.23, 6.89], [4.4, 8.41, 2.66], [4.86, 5.13, 7.66]], "Hf": [[9.98, 2.34, 1.01], [9.96, 0.04, 6.65], [9.8, 7.46, 4.11], [4.47, 7.71, 6.22], [8.46, 2.85, 8.76], [8.85, 1.81, 3.84], [4.93, 2.14, 8.97], [1.46, 3.16, 8.96], [7.07, 5.63, 9.55], [7.4, 5.34, 5.68], [6.57, 2.24, 6.22], [1.38, 1.6, 3.92], [7.25, 7.09, 2.34], [2.07, 5.88, 5.07], [10.25, 5.57, 9.49], [2.67, 6.61, 8.84], [9.14, 9.86, 2.12], [4.95, 4.79, 3.63], [6.96, 9.99, 4.68], [1.52, 5.66, 1.27], [5.45, 10.18, 7.54], [4.05, 9.28, 10.17], [7.34, 0.18, 9.77], [1.78, 9.12, 4.23], [1.19, 8.66, 0.98], [10.03, 4.56, 3.27], [7.14, 3.5, 0.99], [4.58, 6.33, 0.63]], "N": [[4.89, 3.35, 7.15], [6.66, 5.68, 0.9], [5.58, 0.61, 5.6], [8.59, 3.28, 2.4], [10.66, 6.93, 0.46], [8.18, 8.6, 3.58], [4.18, 8.56, 8.25], [6.74, 1.35, 8.13], [3.4, 6.06, 6.92], [0.76, 1.73, 10.32], [1.64, 4.98, 9.83], [3.29, 4.3, 4.59], [0.12, 8.89, 2.86], [0.85, 0.17, 5.32], [6.41, 8.68, 6.26], [8.67, 4.4, 10.21], [0.77, 6.06, 3.32], [10.48, 3.09, 4.69], [5.33, 0.21, 9.97], [2.77, 7.46, 0.04], [8.2, 1.78, 0.09], [10.15, 9.7, 0.0], [10.31, 3.71, 8.23], [3.48, 5.04, 1.78], [8.44, 5.88, 3.63], [8.64, 6.99, 8.99], [1.84, 2.86, 6.98], [10.36, 1.06, 2.6], [8.32, 0.82, 5.61], [4.68, 5.66, 9.45]], "O": [[0.37, 5.46, 6.15], [3.19, 7.52, 4.63], [7.18, 9.26, 8.63], [3.15, 1.6, 5.21], [3.47, 2.5, 10.47], [7.93, 3.76, 6.92], [3.33, 9.73, 5.89], [0.73, 7.03, 8.29], [5.14, 8.41, 0.99], [9.35, 0.86, 8.5], [5.38, 3.2, 2.06], [1.03, 0.02, 7.97], [5.26, 6.84, 2.86], [8.06, 8.41, 0.95], [2.48, 2.17, 2.08], [0.64, 7.87, 5.49], [6.54, 3.67, 4.63], [6.48, 5.95, 7.51], [5.12, 9.62, 3.67], [8.79, 6.82, 6.15], [6.39, 3.54, 9.62], [2.42, 10.27, 0.24], [9.49, 8.89, 7.11], [0.34, 4.04, 1.53], [5.61, 6.04, 5.16], [7.68, 0.42, 2.94], [3.73, 0.86, 7.87], [2.7, 0.04, 3.42], [2.67, 8.43, 2.42]]}}, "density": {"method": "The volume that VASP's r²SCAN+rVV10 gave after the learned potential's quench.", "known_error": "It was 4% from the measured density (root mean square) in 45 oxide glasses and dense films.", "g_per_cm3": 8.44}, "thermal_conductivity": {"method": "Calculated by the harmonic theory of Allen and Feldman, in r²SCAN+rVV10 without spin, by our plane-wave PAW DFT code. That relaxed the cell's atoms again at its volume, to 0.003 eV/Å, and found its force constants by perturbation theory, at 500 eV and Γ. They were interpolated to 4×4×4 wavevectors, with the long-ranged forces of the Born charges. A mode's diffusivity sums its couplings to the others by the heat flux, and we gave that sum's delta function a Gaussian's standard deviation of 1.3 meV, which is four spacings of the lower half of the modes. The modes have Bose–Einstein statistics, and the structure is frozen at every temperature. Anharmonicity, the long free paths of sound waves, any electrons' heat and a film's interfaces are left out.", "known_error": "It usually reads low, and it failed its check on films. For about 55 bulk oxide glasses at room temperature, it gave a median 0.8 of the measured value, and 0.65 to 1.1 for eight in ten. About a quarter of those were measured as diffusivities, which we multiplied by our own heat capacities. For 19 oxide and nitride films the median was 0.8 too, but that range was 0.5 to 1.6, and it predicted the changes between one laboratory's films no better than assuming none. In–Zn and In–Ga–Zn oxides read 0.45 to 0.75, and no oxide of Hf or Zr could be checked. Other temperatures are nearly unchecked, and the cold values can be much lower still, as Si₃N₄'s was at 100 K.", "at_300_k_w_per_m_k": 0.784, "along_x_y_and_z_at_300_k_w_per_m_k": [0.779, 0.806, 0.768], "by_temperature_w_per_m_k": {"100 K": 0.352, "150 K": 0.497, "200 K": 0.62, "250 K": 0.714, "300 K": 0.784, "400 K": 0.876, "500 K": 0.928, "600 K": 0.959}}, "dielectric_response": {"method": "Perturbation theory in r²SCAN+rVV10 by our DFT code, on a shifted 2×2×2 mesh, with the ions' part from the harmonic modes at Γ. One soft mode can dominate that part in a cell.", "known_error": "These weren't themselves checked against measurements. In 356 oxide cells both constants were a median 2% above those of a method in VASP, whose static constant erred by about 25% against measured oxides. That one was 1.6 to 1.8 times too high for five of nine films with much La or Zr, and only 0.4 to 0.6 of the four highest measured constants, those of Nb₂O₅, SrTa₂O₆, LaLuO₃ and a bismuth borate.", "electronic_dielectric_constant": 5.47, "static_dielectric_constant": 22.1, "mean_born_charges_e": {"Al": 2.98, "Hf": 4.69, "N": -3.15, "O": -2.5}}, "run_times": ["r²SCAN+rVV10 relaxation, perturbation theory with a field and Allen–Feldman sums in our DFT code (99 atoms): 728 s on 16 vCPUs (AMD EPYC)."]}